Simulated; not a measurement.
{"formula": "Sn0.933C0.067", "space_group": "Fd-3m", "property": "random alloy", "of": {"alloy": "Sn1-xCx", "x": 0.067}, "method": {"name": "r²SCAN on a special quasirandom cell of 90 atoms, at 0 K and without the entropy of mixing", "program": "The DFT code, and icet 4.0 for the arrangement", "known_error": "In our tests on eight alloys of two metals, the mixing energy missed the measured or fitted one by 17 meV per atom on average, and by 48 in Cu–Au."}, "notes": ["Those differ slightly, which adds to the error of any difference between the runs, and can by itself fail a check.", "Neither end member was found to have moments, and the cell was calculated without spin.", "The cell holds only 6 C atoms, so it is a rough stand-in for a random alloy.", "The distances are means over each shared site's 4 nearest atoms.", "Our list of phases has no other structure of this formula, so none was compared.", "r²SCAN puts grey tin, the reference for Sn, about 0.1 eV per atom too far below white tin, the metal (against the real difference in Mehl et al., arXiv:2010.07168). So a metal's formation energy can be about 0.1 eV too high for each Sn atom, as our fit to measured intermetallics also finds, with a wide scatter. That changes its energy above the hull only where elemental Sn is a competing phase."], "structure": {"origin_choice": 2, "cell": {"a": 6.371}, "sites": [[{"Sn": 0.933, "C": 0.067}, "8a", 0.125, 0.125, 0.125]], "relaxed_in": "r²SCAN", "starting_structure": "one between the relaxed Sn and C, both begun in the structure of Sn, which is a measured one from the Crystallography Open Database"}, "values": {"mixing_energy_meV_per_atom": 215.4, "interaction_parameter_eV_per_shared_site": 3.462, "formation_energy_eV_per_atom": 0.223, "density_g_per_cm3": 5.73, "volume_Å3_per_atom": 32.33, "volume_above_vegards_law_percent": 0.3, "mean_nearest_neighbour_distances_Å": {"Sn–Sn": 2.84, "Sn–C": 2.26, "C–C": 3.87}}, "ground_state": {"method": "r²SCAN", "program": "dft", "energy_above_hull_meV_per_atom": 223}, "notes_on_the_results": {"notes": ["The cell has no gap in r²SCAN, so HSE06 wasn't run.", "Among measured and predicted phases the hull is of Sn in its lowest form and C in its lowest form, and lies 8 meV per atom below the end members in this structure, from which the mixing energy is taken.", "The mixing energy takes the end members on the cell's own k-points, and would be 215.3 meV per atom with them on their usual meshes. In our tests on small cells of metals, the k-points left errors of up to 4 meV per atom in the mixing energy.", "The structure is the supercell's average, in Sn's symmetry, and the atoms lie up to 0.75 Å from its sites. A learned potential took the relaxation's first steps, and DFT finished it.", "The formation energy is relative to grey Sn and graphite."]}, "run_times": {"this_property": ["r²SCAN single point, 7 runs (2 atoms): from 3 s (360 k-points) to 41 s (1,620 k-points) on 4 vCPUs (AMD EPYC), summing to 76 s.", "r²SCAN single point (90 atoms, 36 k-points): 4.7 min on 16 vCPUs (AMD EPYC).", "r²SCAN relaxation, 3 runs (2 atoms): from 4 s (9×9×9 k-mesh, 7 steps) to 6 s (14×14×14 k-mesh, 2 steps) on 4 vCPUs (AMD EPYC), summing to 15 s.", "r²SCAN relaxation (90 atoms, 2×2×2 k-mesh, 5 steps): 4.6 min on 16 vCPUs (AMD EPYC).", "r²SCAN single point with band energies, 7 runs (2 atoms): from 3 s (9×9×9 k-mesh, bands at 8 k-points) to 6 s (9×9×9 k-mesh, bands at 332 k-points) on 4 vCPUs (AMD EPYC), summing to 29 s.", "r²SCAN single point with density of states (2 atoms, 2,000 k-points): 3 s on 4 vCPUs (AMD EPYC).", "r²SCAN+SOC single point with density of states (2 atoms, 2,000 k-points): 8 s on 4 vCPUs (AMD EPYC).", "r²SCAN+SOC single point with band energies, 2 runs (2 atoms): 4 s (45 k-points, bands at 3 k-points) and 7 s (2,000 k-points, bands at 8 k-points) on 4 vCPUs (AMD EPYC).", "The learned potential PET-MAD, first guess at the structure, which DFT may not use (2 atoms): 9 s on 4 vCPUs (Intel Xeon).", "The learned potential PET-MAD, relaxations of the shaken end members, with the choice of their supercell (90 atoms): 53 s on 4 vCPUs (AMD EPYC).", "HSE06 single point with band energies (2 atoms, 6×6×6 k-mesh, bands at 3 k-points): 11 s on 16 vCPUs (AMD EPYC).", "HSE06 single point with band energies, 2 runs (2 atoms, bands at 3 k-points): 5 s (432 k-points) and 5 s (45 k-points) on 16 vCPUs (AMD EPYC).", "icet and the learned potential PET-MAD, search for a special quasirandom structure, and its relaxation to start DFT from (90 atoms): 65 s on 4 vCPUs (AMD EPYC).", "Together these used 2.9 vCPU-hours.", "Of these, the runs added for a random alloy's supercell (methods run: r²SCAN, a learned potential, HSE06, r²SCAN+SOC) used 2.9 vCPU-hours.", "A calculation may also rest on runs that weren't added for it.", "Its runs, timed or not, include those on its pure end members."]}}